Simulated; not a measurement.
{"material": "amorphous Ge₁₈Ga₁₆Te₆₆", "family": "selector and phase-change alloys", "design": {"base": "Te", "second": "Ge", "second_percent": 18, "third": "Ga", "third_percent": 16, "fourth": null, "fourth_percent": 0}, "nominal_atomic_percent": {"Ga": 16.0, "Ge": 18.0, "Te": 66.0}, "method": "One cell of this glass, which learned potentials quenched from the melt and DFT then relaxed. One cell's values scatter about the glass's. The melts were cooled under a load, which was chosen to bring six trial glasses near their measured densities. So fast a quench leaves more disorder than a real glass has, and the composition may really crystallise or unmix. VASP then calculated the cells in r²SCAN+rVV10 at one k-point, without spin. A cell counts as relaxed if no force is over 0.15 eV/Å. A learned potential proposes how the ions follow a strain or a field, and directions in which it slides are pinned. That can leave one cell's modulus a fifth too high. The moduli are Voigt's averages, an upper bound. Neighbours are counted within 0.4 Å of the sum of their covalent radii but not across four-membered rings, and their means are over the atoms. The mean bond length averages each kind of bond's median. The formation energy is from the elements' crystals and molecules, whose runs had their own cutoff and k-meshes, with no correction. The electrons' responses are plain r²SCAN's. The spectrum is of independent electrons on a finer mesh, with the empty bands raised by HSE06's shift. Tauc's line is fitted where α is 100,000 to 400,000 per cm. The index is at 1550 nm, from that spectrum alone. The index leaves out the defects' absorption, below the Tauc gap or under 0.25 eV in r²SCAN. A nearly gapless cell's index can be a fifth from the others'.", "check_against_measurements": {"summary": "Against measurements on chalcogenide films and glasses, this method's mean error, and its root-mean-square error in a change, were: density 3% low and 4% (32 cases, and 1 with no value); Young's modulus 14% low and 20% (32 cases); index 7% high and 11% (18 cases); dielectric constant κ 4% high and 24% (8 cases, and 2 with no value); Tauc gap 22% low and 29% (27 cases). Over amorphous materials of all sorts, they were 1% high and 2% for 50 bond lengths, and 1% high and 13% for 53 coordination numbers. Between like materials the Tauc gap did no better than predicting no change. There were too few cases to judge dielectric constant κ. No formation energy or thermal conductivity was compared.", "properties": {"density": {"bar": "met", "least_change_taken_as_resolved": "10%"}, "Young's modulus": {"bar": "missed, with an error in a change of 20%, against a bar of 13% and 44% for predicting no change", "least_change_taken_as_resolved": "22%"}, "refractive index": {"bar": "missed, with an error in a change of 11%, against a bar of 3.5% and 22% for predicting no change", "least_change_taken_as_resolved": "13%"}, "mean bond length": {"bar": "missed, with an error in a change of 2.7% among films, against a bar of 2% and 22% for predicting no change", "least_change_taken_as_resolved": "4%"}, "mean coordination number": {"bar": "missed, with an error in a change of 13% (15% among films), against a bar of 10% and 69% for predicting no change", "least_change_taken_as_resolved": "17%"}}, "failed": {"Tauc gap, between like materials": "an error in a change of 29%, against a bar of 9% and 24% for predicting no change"}}, "atoms_in_the_cell": {"Ga": 16, "Ge": 18, "Te": 66}, "density_g_per_cm3": 5.474, "youngs_modulus_gpa": 25.318, "mean_coordination": 2.9, "mean_bond_length_angstrom": 2.719, "formation_energy_ev_per_atom": -0.079, "bulk_modulus_gpa": 18.836, "shear_modulus_gpa": 9.921, "failures": [], "structure_from_the_learned_potential": {"cubic_cell_side_angstrom": 14.859, "positions_angstrom": {"Ga": [[5.493, 4.944, 2.293], [8.987, 0.6, 12.361], [0.741, 9.464, 5.201], [11.088, 13.029, 2.398], [5.606, 9.985, 10.24], [13.033, 4.14, 14.072], [14.603, 3.897, 2.174], [7.143, 4.804, 6.227], [1.022, 2.436, 13.47], [8.586, 11.098, 7.387], [6.54, 13.868, 9.083], [11.37, 6.582, 2.292], [3.346, 11.009, 3.998], [7.301, 9.023, 14.124], [11.299, 8.33, 9.601], [12.933, 0.09, 11.348]], "Ge": [[0.475, 3.179, 5.708], [7.578, 4.586, 13.372], [0.016, 8.533, 1.482], [2.275, 6.53, 7.243], [9.884, 8.322, 5.198], [4.968, 0.574, 12.077], [10.692, 4.014, 10.775], [10.697, 4.883, 6.251], [0.045, 12.408, 3.167], [6.203, 12.366, 2.36], [3.618, 0.342, 2.895], [12.613, 0.936, 3.473], [1.176, 8.188, 11.135], [11.567, 0.865, 7.377], [6.811, 1.353, 0.886], [10.837, 10.389, 0.578], [14.102, 11.38, 10.079], [0.691, 0.649, 5.281]], "Te": [[3.563, 11.617, 11.092], [0.197, 14.435, 8.072], [9.134, 10.76, 13.481], [2.736, 8.524, 3.824], [0.504, 10.519, 14.592], [13.066, 12.404, 7.9], [13.392, 1.524, 13.572], [10.949, 9.843, 7.356], [3.514, 3.235, 2.254], [1.445, 12.022, 5.575], [2.398, 0.463, 14.483], [13.553, 1.635, 9.222], [4.614, 2.151, 14.287], [12.098, 5.787, 12.315], [1.181, 4.159, 8.049], [12.7, 9.643, 11.371], [4.015, 13.277, 8.805], [4.661, 6.668, 0.531], [3.494, 12.462, 1.849], [12.526, 12.329, 0.305], [9.227, 13.278, 6.086], [2.673, 9.261, 13.22], [8.954, 6.822, 14.302], [7.142, 0.09, 6.805], [0.706, 4.789, 14.75], [3.369, 0.443, 5.65], [13.665, 9.989, 3.488], [9.784, 2.906, 13.298], [5.428, 6.025, 4.683], [0.689, 5.241, 4.154], [0.119, 1.264, 2.347], [1.473, 10.168, 9.194], [10.416, 0.671, 2.065], [8.817, 3.061, 5.101], [8.307, 5.357, 10.636], [12.612, 2.694, 5.519], [12.728, 13.385, 4.526], [7.811, 3.717, 1.684], [2.32, 3.497, 11.536], [3.057, 1.032, 10.285], [8.76, 6.777, 2.277], [5.735, 8.243, 12.17], [12.183, 6.926, 4.74], [3.226, 6.867, 9.82], [4.852, 8.593, 8.156], [9.598, 2.67, 7.898], [0.027, 8.243, 7.433], [9.635, 10.898, 2.852], [9.093, 8.011, 11.044], [12.063, 5.94, 8.703], [7.736, 11.614, 9.861], [14.24, 5.071, 10.292], [5.848, 9.008, 1.418], [5.593, 11.897, 5.056], [5.577, 3.539, 7.882], [4.227, 3.276, 5.36], [7.976, 14.181, 14.495], [12.299, 8.143, 0.364], [14.845, 13.199, 11.77], [7.07, 1.195, 10.617], [10.587, 13.95, 11.018], [6.904, 9.608, 5.952], [6.341, 0.18, 3.174], [5.501, 13.01, 12.972], [11.963, 4.081, 1.657], [8.743, 6.71, 7.197]]}}, "structure_relaxed_by_dft": {"cubic_cell_side_angstrom": 14.873, "positions_angstrom": {"Ga": [[5.551, 4.878, 2.236], [8.96, 0.774, 12.055], [0.76, 9.464, 5.213], [11.068, 13.062, 2.494], [5.62, 10.074, 10.284], [13.036, 4.184, 14.101], [14.574, 3.889, 2.233], [7.147, 4.93, 6.308], [0.977, 2.371, 13.548], [8.678, 11.177, 7.461], [6.502, 13.849, 9.077], [11.39, 6.602, 2.318], [3.285, 10.9, 3.811], [7.315, 8.97, 14.082], [11.309, 8.377, 9.528], [13.094, 0.213, 11.373]], "Ge": [[0.385, 3.162, 5.756], [7.529, 4.58, 13.516], [0.08, 8.484, 1.518], [2.399, 6.521, 7.27], [9.851, 8.361, 5.205], [4.94, 0.665, 12.028], [10.673, 4.125, 10.737], [10.716, 4.816, 6.262], [0.078, 12.412, 3.185], [5.994, 12.079, 1.788], [3.534, 0.309, 2.775], [12.637, 0.913, 3.681], [1.308, 8.159, 11.269], [11.361, 0.495, 8.006], [6.784, 1.378, 0.633], [10.771, 10.436, 0.618], [14.122, 11.42, 10.204], [0.756, 0.657, 5.365]], "Te": [[3.574, 11.623, 11.238], [0.313, 14.451, 8.199], [9.118, 10.773, 13.493], [2.628, 8.416, 3.693], [0.482, 10.354, 14.486], [13.203, 12.468, 7.979], [13.304, 1.549, 13.662], [11.009, 9.871, 7.282], [3.556, 3.163, 2.292], [1.562, 11.983, 5.552], [2.439, 0.406, 14.503], [13.75, 1.714, 9.304], [4.56, 2.25, 14.219], [12.15, 5.832, 12.312], [1.217, 4.175, 8.056], [12.566, 9.745, 11.365], [3.968, 13.284, 8.907], [4.682, 6.607, 0.484], [3.296, 12.257, 1.6], [12.413, 12.427, 0.337], [9.398, 13.485, 6.377], [2.85, 9.245, 13.293], [9.001, 6.789, 14.298], [6.932, 14.639, 6.655], [0.692, 4.756, 14.815], [3.46, 0.515, 5.594], [13.7, 9.983, 3.473], [9.787, 2.921, 13.238], [5.551, 6.067, 4.558], [0.667, 5.219, 4.207], [0.096, 1.252, 2.467], [1.508, 10.179, 9.321], [10.342, 0.696, 2.473], [8.722, 2.947, 5.398], [8.269, 5.443, 10.686], [12.597, 2.536, 5.751], [12.771, 13.323, 4.581], [7.837, 3.66, 1.577], [2.25, 3.475, 11.6], [2.977, 1.011, 10.279], [8.774, 6.704, 2.231], [5.776, 8.225, 12.11], [12.159, 6.911, 4.778], [3.316, 6.871, 9.838], [4.914, 8.714, 8.142], [9.553, 2.585, 8.1], [0.148, 8.3, 7.54], [9.515, 10.984, 2.845], [9.155, 8.076, 11.021], [12.138, 5.982, 8.677], [7.783, 11.668, 9.932], [14.257, 5.107, 10.326], [5.942, 8.919, 1.405], [5.641, 11.806, 4.569], [5.37, 4.037, 7.981], [4.356, 3.302, 5.39], [8.05, 14.288, 14.182], [12.304, 8.216, 0.439], [14.852, 13.23, 11.924], [6.96, 1.302, 10.43], [10.696, 14.225, 10.653], [6.917, 9.749, 6.026], [6.297, 14.788, 2.736], [5.606, 13.121, 13.009], [11.953, 4.08, 1.657], [8.82, 6.742, 7.247]]}}, "run_times": ["melt and quench on a learned NEP in LAMMPS, and an anneal on PET-MAD-S 1.6, 6 runs (100 atoms): 905 to 1,063 s each on 4 vCPUs (AMD EPYC).", "r²SCAN+rVV10 relaxation in VASP, 6 runs (100 atoms): 841 to 1,526 s each on 16 vCPUs (AMD EPYC, Intel Xeon).", "r²SCAN response to a field in VASP, with no result, 2 runs: 139 to 5,842 s each on 16 vCPUs (AMD EPYC).", "r²SCAN+rVV10 elastic constants in VASP, 6 runs (100 atoms): 858 to 1,045 s each on 16 vCPUs (AMD EPYC, Intel Xeon).", "HSE06 levels in VASP, 4 runs (100 atoms): 149 to 297 s each on 16 vCPUs (Intel Xeon).", "r²SCAN optical spectrum in VASP, 4 runs (100 atoms): 401 to 1,157 s each on 16 vCPUs (AMD EPYC, Intel Xeon).", "r²SCAN response to a field in VASP, 2 runs (100 atoms): 3,577 to 6,183 s each on 16 vCPUs (AMD EPYC, Intel Xeon).", "r²SCAN+rVV10 force constants in VASP, 2 runs (100 atoms): 601 to 818 s each on 16 vCPUs (AMD EPYC, Intel Xeon)."]}